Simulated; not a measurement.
{"formula": "ErMoB4", "space_group": "Pbam", "property": "electric field gradients and quadrupole couplings", "method": {"name": "r²SCAN", "program": "our DFT code", "known_error": "In our tests on 74 crystals, 83 quadrupole couplings of various elements lay typically 10% from the measured ones, and within 25% four times in five, though small ones can be far off."}, "notes": ["The gradients are for atoms at rest. Vzz is the tensor's principal value of largest size. A coupling is the size of eQVzz/h, for the isotope's tabulated quadrupole moment Q (Stone, IAEA, INDC(NDS)-0833, 2021). A site's number counts its element's sites in the structure's order.", "Any hyperfine field from the 4f moments of Er is left out.", "The remaining notes are on the crystal's structure and ground state.", "Er is calculated as trivalent, with its 4f electrons held in the core, so their moment and levels are left out. Its PAW file is pslibrary's, regenerated with an added f projector that was set by agreement with VASP.", "In an intermetallic compound, boride, carbide or silicide of a transition metal, the gap in r²SCAN can be too wide as well as too narrow."], "structure": {"cell": {"a": 5.993, "b": 11.574, "c": 3.6}, "sites": [["Er", "4g", 0.1277, 0.1494, 0], ["Mo", "4g", 0.1293, 0.4167, 0], ["B", "4h", 0.0235, 0.694, 0.5], ["B", "4h", 0.1144, 0.5478, 0.5], ["B", "4h", 0.1329, 0.9682, 0.5], ["B", "4h", 0.2127, 0.8137, 0.5]], "relaxed_in": "r²SCAN", "starting_structure": "a calculated one from the Materials Project"}, "values": {"sites": {"Er": {"Vzz_1e21_V_per_m2": null}, "Mo": {"Vzz_1e21_V_per_m2": -3.05, "asymmetry": 0.41, "isotope": "95Mo", "quadrupole_coupling_size_MHz": 1.62, "highest_NQR_line_MHz": 0.471}, "B1": {"Vzz_1e21_V_per_m2": -0.76, "asymmetry": 0.44, "Vzz_axis": "at 44° to its shortest bond (to B)", "isotope": "11B", "quadrupole_coupling_size_MHz": 0.742, "highest_NQR_line_MHz": 0.383}, "B2": {"Vzz_1e21_V_per_m2": -0.24, "asymmetry": 0.39, "Vzz_axis": "towards a neighbouring B", "isotope": "11B", "quadrupole_coupling_size_MHz": 0.239, "highest_NQR_line_MHz": 0.122}, "B3": {"Vzz_1e21_V_per_m2": -0.8, "asymmetry": 0.29, "Vzz_axis": "towards a neighbouring B", "isotope": "11B", "quadrupole_coupling_size_MHz": 0.785, "highest_NQR_line_MHz": 0.398}, "B4": {"Vzz_1e21_V_per_m2": 0.73, "asymmetry": 0.76, "Vzz_axis": "at 89° to its shortest bond (to B)", "isotope": "11B", "quadrupole_coupling_size_MHz": 0.72, "highest_NQR_line_MHz": 0.393}}}, "ground_state": {"method": "r²SCAN", "program": "our DFT code", "energy_above_hull_meV_per_atom": 0, "magnetic_order_without_4f_moments": "none"}, "notes_on_the_results": {"notes": ["In 10²¹ V/m², Vzz comes out as −8.64 (asymmetry 0.47) at Er. That isn't given as a value, since the 4f electrons are frozen as a round shell, which leaves out their own gradient.", "By Löwdin's projections, B1's p orbital along the axis of Vzz holds 0.89 electrons, and the two across it 0.84 each on average; B3's p orbital along the axis of Vzz holds 0.89 electrons, and the two across it 0.84 each on average; B4's p orbital along the axis of Vzz holds 0.78 electrons, and the two across it 0.90 each on average. These counts move charge from anions to cations, so they compare only between sites with like neighbours, and to about 0.03 electron. In our tests an imbalance of under 0.2 electron followed the gradient poorly."]}, "run_times": {"this_property": ["Our DFT code, r²SCAN single point with electric field gradients (24 atoms, 160 k-points): 23 s on 4 vCPUs (AMD EPYC).", "Our DFT code, r²SCAN single point (24 atoms, 160 k-points): 40 s on 4 vCPUs (AMD EPYC).", "Together these used 4.2 vCPU-minutes."]}}